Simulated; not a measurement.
{"formula": "KInP2S7", "space_group": "C2", "property": "quasiparticle band gap", "method": {"name": "G₀W₀ from r²SCAN, without phonons or spin–orbit coupling, but for the values that name the coupling", "program": "dft", "known_error": "In our tests on 16 semiconductors with heavy atoms, none an oxide, G₀W₀ from r²SCAN missed the measured band gap by 0.2 eV on average without spin–orbit coupling, and by 0.13 with it."}, "notes": ["For the gap with spin–orbit coupling, each band edge is moved as the coupling moves it in r²SCAN.", "Excitons absorb light below this gap: by some tens of meV in a covalent semiconductor, by up to several tenths of an eV in an oxide, and by 1 to 4 eV where molecular ions or separate groups, such as NO₂⁻ or VO₄³⁻, hold them.", "The DFT code gives the quasiparticle levels, and our own scripts extrapolate them in plane waves and k-points and interpolate them onto a denser mesh of k-points.", "Coordinates of k are in the reciprocal axes of the conventional cell."], "caution": "Some of these results are doubtful; see the notes after them.", "structure": {"cell": {"a": 8.796, "b": 10.097, "c": 6.415, "beta": 98.08}, "sites": [["K", "2a", 0, 0, 0], ["In", "2b", 0, 0.5846, 0.5], ["P", "4c", 0.2003, 0.2471, 0.586], ["S", "2b", 0, 0.1257, 0.5], ["S", "4c", 0.1493, 0.4095, 0.748], ["S", "4c", 0.1726, 0.6248, 0.2072], ["S", "4c", 0.197, 0.772, 0.6721]], "relaxed_in": "r²SCAN", "starting_structure": "a measured one from the Crystallography Open Database"}, "values": {"band_gap_eV": 3.82, "gap_type": "indirect, but nearly direct", "valence_top_at": "near k = (0.4, 0, −0.5)", "conduction_bottom_at": "Γ", "least_direct_gap_eV": 3.84, "least_direct_gap_at": "Γ", "numerical_error_eV": 0.06, "quasiparticle_weight_at_valence_top": 0.76, "quasiparticle_weight_at_conduction_bottom": 0.79, "gap_between_the_same_states_in_r²SCAN_eV": 2.57, "gap_between_the_same_states_with_bare_exchange_eV": 9.4, "band_gap_with_spin_orbit_eV": 3.82, "least_direct_gap_with_spin_orbit_eV": 3.84}, "ground_state": {"method": "r²SCAN", "program": "dft", "energy_above_hull_meV_per_atom": 0, "band_gap_eV": 2.52, "magnetic_order": "none"}, "notes_on_the_results": {"notes": ["Other k-points, in another valley or along a flat band, lie so near an edge in energy that whether the gap is direct is too close to tell. Taken at face value, the valence band is 0.02 eV lower at Γ than at a point near k = (0.4, 0, −0.5).", "In r²SCAN the valence-band top is at Γ, where G₀W₀'s band is too near its own top to tell which is higher.", "On 24 k-points, with the screening and the empty bands cut off at 100 eV, G₀W₀'s gap is an unconverged 3.74 eV. Extrapolating the mesh, from 12 and 24 points, changes that by +0.01 eV. Extrapolating the basis, by runs with harder PAW files and cutoffs of up to 260 eV on a coarser mesh, and by a remainder that is fitted to higher cutoffs in small cells, changes it by +0.07 eV. An edge lies between the mesh's points, where the correction is interpolated. The numerical error is about ±0.06 eV, mostly from the basis.", "Spin–orbit coupling changes r²SCAN's gap by under 0.02 eV."]}, "run_times": {"this_property": ["G₀W₀@r²SCAN quasiparticle energies with their ground state, 4 runs (11 atoms): from 11 s (2 k-points, 677 bands, 100 eV screening cutoff) to 48 s (12 k-points, 677 bands, 100 eV screening cutoff) on 4 vCPUs (Intel Xeon), summing to 1.9 min.", "G₀W₀@r²SCAN quasiparticle energies with their ground state, 2 runs (11 atoms): 34 s (24 k-points, 677 bands, 100 eV screening cutoff) and 49 s (2 k-points, 2,726 bands, 260 eV screening cutoff) on 16 vCPUs (Intel Xeon).", "r²SCAN single point with band energies (11 atoms, 36 k-points, bands at 6 k-points): 14 s on 4 vCPUs (Intel Xeon).", "r²SCAN+SOC single point with band energies (11 atoms, 36 k-points, with a search for the band edges over many further k-points): 14 s on 16 vCPUs (Intel Xeon).", "Together these used 34 vCPU-minutes."]}}